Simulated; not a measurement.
{"material": "amorphous Zr₆₂La₃₈ oxide", "nominal_atomic_percent": {"La": 13.52, "O": 64.41, "Zr": 22.06}, "how_its_cells_were_made": "The learned potential PET-MAD-S 1.6 cooled 6 melts of about 103 atoms (starting temperature 3800 to 4500 K) at 91 to 280 K/ps, with its pressure corrected to DFT's, to 45% of their starting temperature, and then to 300 K in a few ps. VASP, in r²SCAN+rVV10 without spin, then relaxed each glass's atoms and volume at 0 K. Springs kept the hot anions from pairing. So fast a quench leaves more disorder than a real glass has, and the composition may really crystallise or unmix.", "cell": "Number 2 of 6. One cell's values scatter about the glass's.", "atoms_in_the_cell": {"La": 14, "O": 67, "Zr": 23}, "structure": {"method": "A learned potential's quench, last relaxed in r²SCAN+rVV10 by our DFT code.", "cubic_cell_side_angstrom": 11.427, "positions_angstrom": {"La": [[8.17, 10.31, 0.87], [9.93, 10.43, 4.65], [3.13, 3.53, 8.06], [5.56, 10.07, 4.07], [2.0, 3.9, 2.89], [1.58, 0.05, 7.98], [1.77, 9.14, 5.33], [6.87, 3.99, 10.89], [6.01, 4.45, 3.36], [4.8, 6.77, 5.97], [3.72, 9.25, 11.32], [5.11, 11.05, 7.67], [11.36, 7.98, 2.05], [1.64, 11.26, 2.01]], "O": [[8.48, 7.63, 8.17], [7.25, 7.09, 5.84], [5.9, 4.56, 6.14], [9.84, 5.31, 6.53], [1.25, 7.08, 3.91], [5.78, 3.05, 1.34], [6.31, 9.04, 0.05], [3.79, 8.33, 4.39], [9.15, 11.22, 10.41], [8.27, 8.22, 2.11], [6.0, 6.3, 10.82], [5.65, 0.54, 5.4], [4.6, 7.5, 1.39], [9.26, 3.38, 2.79], [1.92, 6.04, 1.49], [2.39, 4.15, 10.36], [8.17, 3.44, 6.86], [6.44, 0.4, 2.49], [6.95, 1.08, 7.76], [10.59, 9.68, 0.72], [8.36, 1.55, 0.8], [0.39, 11.33, 5.9], [8.95, 10.52, 6.78], [2.72, 1.59, 9.4], [0.47, 9.91, 3.51], [0.89, 6.98, 6.52], [9.79, 1.58, 4.58], [4.29, 2.66, 3.71], [6.08, 6.56, 8.14], [9.27, 3.81, 11.2], [8.14, 5.18, 4.57], [5.71, 9.21, 6.42], [0.02, 2.87, 9.72], [0.2, 0.93, 0.17], [10.07, 6.2, 3.05], [10.0, 7.91, 5.0], [10.84, 11.32, 8.65], [9.13, 11.24, 2.72], [7.18, 9.94, 8.64], [9.01, 2.14, 9.11], [0.0, 4.13, 4.53], [3.7, 0.04, 3.39], [6.32, 6.88, 3.26], [7.31, 2.6, 4.43], [10.75, 2.84, 6.79], [7.67, 5.37, 1.37], [0.0, 5.6, 9.12], [2.04, 9.09, 7.75], [3.25, 10.98, 6.17], [3.78, 5.48, 3.72], [2.24, 8.87, 1.75], [4.52, 2.12, 6.9], [10.66, 6.36, 0.2], [4.72, 8.33, 9.37], [1.63, 1.66, 3.81], [2.44, 6.92, 10.22], [7.76, 9.27, 4.63], [4.99, 4.27, 9.34], [3.22, 6.09, 7.77], [11.15, 8.3, 9.38], [1.69, 10.35, 10.37], [2.03, 2.12, 6.42], [2.71, 2.22, 1.29], [4.02, 11.38, 0.71], [0.36, 3.92, 0.97], [8.31, 7.58, 10.85], [8.59, 5.13, 8.96]], "Zr": [[8.23, 1.55, 2.83], [9.74, 6.82, 9.68], [1.44, 7.36, 8.39], [11.18, 6.21, 5.07], [8.26, 7.22, 3.93], [9.89, 1.85, 10.93], [4.68, 1.39, 1.94], [3.53, 1.29, 5.09], [3.17, 7.19, 2.74], [6.67, 7.24, 1.17], [9.32, 3.61, 5.04], [1.69, 2.32, 10.94], [4.38, 6.19, 9.5], [11.19, 10.17, 10.34], [0.32, 1.82, 5.33], [8.69, 0.16, 8.44], [1.1, 5.47, 11.16], [7.69, 5.5, 7.04], [9.72, 4.8, 1.48], [7.7, 8.92, 6.69], [10.15, 3.79, 8.39], [6.43, 2.41, 6.27], [6.77, 8.09, 9.57]]}}, "density": {"method": "The volume that VASP's r²SCAN+rVV10 gave after the learned potential's quench.", "known_error": "It was 4% from the measured density (root mean square) in 45 oxide glasses and dense films.", "g_per_cm3": 5.69}, "thermal_conductivity": {"method": "Calculated by the harmonic theory of Allen and Feldman, in r²SCAN+rVV10 without spin, by our plane-wave PAW DFT code. That relaxed the cell's atoms again at its volume, to 0.003 eV/Å, and found its force constants by perturbation theory, at 500 eV and Γ. They were interpolated to 4×4×4 wavevectors, with the long-ranged forces of the Born charges. A mode's diffusivity sums its couplings to the others by the heat flux, and we gave that sum's delta function a Gaussian's standard deviation of 0.97 meV, which is four spacings of the lower half of the modes. The modes have Bose–Einstein statistics, and the structure is frozen at every temperature. Anharmonicity, the long free paths of sound waves, any electrons' heat and a film's interfaces are left out.", "known_error": "It usually reads low, and it failed its check on films. For about 55 bulk oxide glasses at room temperature, it gave a median 0.8 of the measured value, and 0.65 to 1.1 for eight in ten. About a quarter of those were measured as diffusivities, which we multiplied by our own heat capacities. For 19 oxide and nitride films the median was 0.8 too, but that range was 0.5 to 1.6, and it predicted the changes between one laboratory's films no better than assuming none. In–Zn and In–Ga–Zn oxides read 0.45 to 0.75, and no oxide of Hf or Zr could be checked. Other temperatures are nearly unchecked, and the cold values can be much lower still, as Si₃N₄'s was at 100 K.", "at_300_k_w_per_m_k": 0.853, "along_x_y_and_z_at_300_k_w_per_m_k": [0.876, 0.843, 0.839], "by_temperature_w_per_m_k": {"100 K": 0.435, "150 K": 0.603, "200 K": 0.719, "250 K": 0.798, "300 K": 0.853, "400 K": 0.918, "500 K": 0.953, "600 K": 0.974}}, "dielectric_response": {"method": "Perturbation theory in r²SCAN+rVV10 by our DFT code, on a shifted 2×2×2 mesh, with the ions' part from the harmonic modes at Γ. One soft mode can dominate that part in a cell.", "known_error": "These weren't themselves checked against measurements. In 356 oxide cells both constants were a median 2% above those of a method in VASP, whose static constant erred by about 25% against measured oxides. That one was 1.6 to 1.8 times too high for five of nine films with much La or Zr, and only 0.4 to 0.6 of the four highest measured constants, those of Nb₂O₅, SrTa₂O₆, LaLuO₃ and a bismuth borate.", "electronic_dielectric_constant": 4.41, "static_dielectric_constant": 23.3, "mean_born_charges_e": {"La": 4.22, "O": -2.59, "Zr": 4.97}}, "notes_on_the_results": {"remarks": ["2 of the 6 melts showed Bragg peaks at first, and ended amorphous only when cooled again, faster."]}, "run_times": ["r²SCAN+rVV10 relaxation, perturbation theory with a field and Allen–Feldman sums in our DFT code (104 atoms): 697 s on 16 vCPUs (AMD EPYC)."]}